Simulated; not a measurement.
{"formula": "Y5AuSe4", "space_group": "I4/m", "property": "Bader charges", "method": {"name": "r²SCAN, with Bader's analysis of the density", "program": "our DFT code", "known_error": "In our tests on over 100 crystals, our DFT code's and VASP's mean charges of an element differed by 0.01 e in the median, and by about 0.3 e at most, in perchlorates, where our DFT code's match a calculation with all the electrons."}, "notes": ["A Bader charge is not an oxidation state: in a salt it's usually smaller, and in an alloy it also counts how the atoms share the space.", "Our own script averages the atoms' charges, and gives any maximum of the density on a bond between two like atoms of a non-metal or metalloid to those atoms.", "Electrons between the atoms, as in an electride, count as an atom's unless the density has a maximum there.", "The values leave out spin–orbit coupling."], "values": {"mean_charges_e": {"Y": 1.75, "Au": -2.43, "Se": -1.58}, "mean_basin_volumes_Å3": {"Y": 16.0, "Au": 37.6, "Se": 32.0}}, "structure": {"cell": {"a": 9.175, "c": 5.828}, "sites": [["Y", "2a", 0, 0, 0], ["Y", "8h", 0.2061, 0.4006, 0], ["Au", "2b", 0, 0, 0.5], ["Se", "8h", 0.096, 0.6958, 0]], "relaxed_in": "r²SCAN", "starting_structure": "a calculated one from the Alexandria database"}, "ground_state": {"method": "r²SCAN", "program": "our DFT code", "energy_above_hull_meV_per_atom": 4, "magnetic_order": "none"}, "run_times": {"this_property": ["Our DFT code, r²SCAN single point with Bader charges (10 atoms, 360 k-points): 31 s on 4 vCPUs (AMD EPYC)."]}}